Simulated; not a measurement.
{"series": "Responses to fields and strains: AlN with n Ca on cation sites and n Zr on cation sites, in a cell of 48 formula units, stress-free", "what_changes": "the number n", "about": "These values are gathered from the members' own records, and the series may have further members that aren't given here. A pair of members is compared in the methods that have both. The methods disagree on it if two put it in opposite orders, each by more than any stated margin, and it's otherwise too close to tell if one is within that margin. Signs are counted likewise. A percentage is null where the mean size is within the margin. Agreement between methods doesn't show that they're right.", "quantities": [{"quantity": "the wurtzite phase's static permittivity along c", "methods_and_checks": ["DFT, for one domain at 0 K, from structures that the learned potential PET-MAD proposed. Each functional has its own relaxations. Against measurements, the static permittivity of stress-free cells in r²SCAN+rVV10 had errors of −35 to +15% (9 values) in AlN and its alloys."], "members": [{"member": "n = 0 (Al48N48)", "r²SCAN+rVV10": 9.15, "r²SCAN": 9.17, "PBEsol": 9.79, "LDA": 9.53, "HSE06": 9.15}, {"member": "n = 2 (Al44Ca2Zr2N48)", "r²SCAN+rVV10": 10.3, "r²SCAN": 10.32, "PBEsol": 11.02, "LDA": 10.75, "HSE06": 10.28}, {"member": "n = 4 (Al40Ca4Zr4N48)", "r²SCAN+rVV10": 11.29, "r²SCAN": 11.33, "PBEsol": 12.11, "LDA": 11.83, "HSE06": 11.24}, {"member": "n = 6 (Al36Ca6Zr6N48)", "r²SCAN+rVV10": 12.29, "r²SCAN": 12.31, "PBEsol": 13.19, "LDA": 13.0, "HSE06": 12.22}, {"member": "n = 8 (Al32Ca8Zr8N48)", "r²SCAN+rVV10": 13.37, "r²SCAN": 13.72, "PBEsol": 14.15, "LDA": 13.76, "HSE06": 14.18}, {"member": "n = 12 (Al24Ca12Zr12N48)", "r²SCAN+rVV10": 16.28, "r²SCAN": 15.71, "PBEsol": 17.48, "LDA": 18.12, "HSE06": 15.81}], "agreement": {"margin": 0.05, "all methods": {"on_each_member's_sign": {"agree": 6, "disagree": 0}, "on_each_pair's_order": {"agree": 15, "disagree": 0}}, "r²SCAN against r²SCAN+rVV10": {"on_each_member's_sign": {"agree": 6, "disagree": 0}, "on_each_pair's_order": {"agree": 15, "disagree": 0}, "mean_difference": -0.02, "mean_absolute_difference_as_percent_of_the_mean_size": 1.4, "mean_absolute_difference_in_changes_between_members_as_percent_of_their_mean_size": 10.2}, "PBEsol against r²SCAN+rVV10": {"on_each_member's_sign": {"agree": 6, "disagree": 0}, "on_each_pair's_order": {"agree": 15, "disagree": 0}, "mean_difference": 0.843, "mean_absolute_difference_as_percent_of_the_mean_size": 7.0, "mean_absolute_difference_in_changes_between_members_as_percent_of_their_mean_size": 7.4}, "LDA against r²SCAN+rVV10": {"on_each_member's_sign": {"agree": 6, "disagree": 0}, "on_each_pair's_order": {"agree": 15, "disagree": 0}, "mean_difference": 0.718, "mean_absolute_difference_as_percent_of_the_mean_size": 5.9, "mean_absolute_difference_in_changes_between_members_as_percent_of_their_mean_size": 18.2}, "HSE06 against r²SCAN+rVV10": {"on_each_member's_sign": {"agree": 6, "disagree": 0}, "on_each_pair's_order": {"agree": 15, "disagree": 0}, "mean_difference": 0.0333, "mean_absolute_difference_as_percent_of_the_mean_size": 2.0, "mean_absolute_difference_in_changes_between_members_as_percent_of_their_mean_size": 14.5}}}, {"quantity": "the wurtzite phase's e33, in C/m²", "methods_and_checks": ["DFT, for one domain at 0 K, from structures that the learned potential PET-MAD proposed. Each functional has its own relaxations. Against measurements, the constants e of stress-free cells in r²SCAN+rVV10 had errors of −13 to +24% (14 values) in AlN and its alloys."], "members": [{"member": "n = 0 (Al48N48)", "r²SCAN+rVV10": 1.51, "r²SCAN": 1.46, "PBEsol": 1.59, "LDA": 1.64, "HSE06": 1.53}, {"member": "n = 2 (Al44Ca2Zr2N48)", "r²SCAN+rVV10": 1.73, "r²SCAN": 1.68, "PBEsol": 1.81, "LDA": 1.89, "HSE06": 1.75}, {"member": "n = 4 (Al40Ca4Zr4N48)", "r²SCAN+rVV10": 1.73, "r²SCAN": 1.68, "PBEsol": 1.84, "LDA": 1.93, "HSE06": 1.75}, {"member": "n = 6 (Al36Ca6Zr6N48)", "r²SCAN+rVV10": 2.0, "r²SCAN": 1.92, "PBEsol": 2.12, "LDA": 2.26, "HSE06": 1.99}, {"member": "n = 8 (Al32Ca8Zr8N48)", "r²SCAN+rVV10": 1.8, "r²SCAN": 1.67, "PBEsol": 1.93, "LDA": 2.08, "HSE06": 1.62}, {"member": "n = 12 (Al24Ca12Zr12N48)", "r²SCAN+rVV10": 2.88, "r²SCAN": 2.66, "PBEsol": 3.01, "LDA": 3.29, "HSE06": 2.78}], "agreement": {"margin": 0.015, "all methods": {"on_each_member's_sign": {"agree": 6, "disagree": 0}, "on_each_pair's_order": {"agree": 12, "disagree": 2, "too_close_to_tell": 1}}, "r²SCAN against r²SCAN+rVV10": {"on_each_member's_sign": {"agree": 6, "disagree": 0}, "on_each_pair's_order": {"agree": 12, "disagree": 0, "too_close_to_tell": 3}, "mean_difference": -0.0967, "mean_absolute_difference_as_percent_of_the_mean_size": 5.0, "mean_absolute_difference_in_changes_between_members_as_percent_of_their_mean_size": 14.5}, "PBEsol against r²SCAN+rVV10": {"on_each_member's_sign": {"agree": 6, "disagree": 0}, "on_each_pair's_order": {"agree": 14, "disagree": 0, "too_close_to_tell": 1}, "mean_difference": 0.108, "mean_absolute_difference_as_percent_of_the_mean_size": 5.6, "mean_absolute_difference_in_changes_between_members_as_percent_of_their_mean_size": 5.3}, "LDA against r²SCAN+rVV10": {"on_each_member's_sign": {"agree": 6, "disagree": 0}, "on_each_pair's_order": {"agree": 14, "disagree": 0, "too_close_to_tell": 1}, "mean_difference": 0.24, "mean_absolute_difference_as_percent_of_the_mean_size": 12.4, "mean_absolute_difference_in_changes_between_members_as_percent_of_their_mean_size": 23.5}, "HSE06 against r²SCAN+rVV10": {"on_each_member's_sign": {"agree": 6, "disagree": 0}, "on_each_pair's_order": {"agree": 12, "disagree": 2, "too_close_to_tell": 1}, "mean_difference": -0.0383, "mean_absolute_difference_as_percent_of_the_mean_size": 3.0, "mean_absolute_difference_in_changes_between_members_as_percent_of_their_mean_size": 18.0}}}, {"quantity": "the wurtzite phase's d33 with its plane clamped, in pm/V", "methods_and_checks": ["DFT, for one domain at 0 K, from structures that the learned potential PET-MAD proposed. Each functional has its own relaxations. Against measurements, the constants d of stress-free cells in r²SCAN+rVV10 had errors of −22 to +28% (9 values) in AlN and its alloys."], "members": [{"member": "n = 0 (Al48N48)", "r²SCAN+rVV10": 3.92, "r²SCAN": 3.81, "PBEsol": 4.48, "LDA": 4.43, "HSE06": 4.02}, {"member": "n = 2 (Al44Ca2Zr2N48)", "r²SCAN+rVV10": 5.28, "r²SCAN": 5.13, "PBEsol": 6.05, "LDA": 6.04, "HSE06": 5.41}, {"member": "n = 4 (Al40Ca4Zr4N48)", "r²SCAN+rVV10": 6.02, "r²SCAN": 5.82, "PBEsol": 7.0, "LDA": 7.05, "HSE06": 6.13}, {"member": "n = 6 (Al36Ca6Zr6N48)", "r²SCAN+rVV10": 8.35, "r²SCAN": 7.97, "PBEsol": 9.76, "LDA": 10.08, "HSE06": 8.41}, {"member": "n = 8 (Al32Ca8Zr8N48)", "r²SCAN+rVV10": 8.17, "r²SCAN": 7.58, "PBEsol": 9.6, "LDA": 10.04, "HSE06": 7.51}, {"member": "n = 12 (Al24Ca12Zr12N48)", "r²SCAN+rVV10": 20.49, "r²SCAN": 18.27, "PBEsol": 23.91, "LDA": 25.89, "HSE06": 19.74}], "agreement": {"margin": 0.05, "all methods": {"on_each_member's_sign": {"agree": 6, "disagree": 0}, "on_each_pair's_order": {"agree": 14, "disagree": 0, "too_close_to_tell": 1}}, "r²SCAN against r²SCAN+rVV10": {"on_each_member's_sign": {"agree": 6, "disagree": 0}, "on_each_pair's_order": {"agree": 15, "disagree": 0}, "mean_difference": -0.608, "mean_absolute_difference_as_percent_of_the_mean_size": 7.0, "mean_absolute_difference_in_changes_between_members_as_percent_of_their_mean_size": 12.8}, "PBEsol against r²SCAN+rVV10": {"on_each_member's_sign": {"agree": 6, "disagree": 0}, "on_each_pair's_order": {"agree": 15, "disagree": 0}, "mean_difference": 1.43, "mean_absolute_difference_as_percent_of_the_mean_size": 16.4, "mean_absolute_difference_in_changes_between_members_as_percent_of_their_mean_size": 17.7}, "LDA against r²SCAN+rVV10": {"on_each_member's_sign": {"agree": 6, "disagree": 0}, "on_each_pair's_order": {"agree": 14, "disagree": 0, "too_close_to_tell": 1}, "mean_difference": 1.88, "mean_absolute_difference_as_percent_of_the_mean_size": 21.6, "mean_absolute_difference_in_changes_between_members_as_percent_of_their_mean_size": 30.2}, "HSE06 against r²SCAN+rVV10": {"on_each_member's_sign": {"agree": 6, "disagree": 0}, "on_each_pair's_order": {"agree": 15, "disagree": 0}, "mean_difference": -0.168, "mean_absolute_difference_as_percent_of_the_mean_size": 3.5, "mean_absolute_difference_in_changes_between_members_as_percent_of_their_mean_size": 7.2}}}, {"quantity": "the wurtzite phase's thickness coupling kt², in %", "methods_and_checks": ["DFT, for one domain at 0 K, from structures that the learned potential PET-MAD proposed. Each functional has its own relaxations. Against measurements, the coupling of stress-free cells in r²SCAN+rVV10 had errors of −4 to +94% (7 values) in AlN and its alloys."], "members": [{"member": "n = 0 (Al48N48)", "r²SCAN+rVV10": 6.8, "r²SCAN": 6.4, "PBEsol": 7.6, "LDA": 7.9, "HSE06": 7.1}, {"member": "n = 2 (Al44Ca2Zr2N48)", "r²SCAN+rVV10": 9.1, "r²SCAN": 8.6, "PBEsol": 10.1, "LDA": 10.7, "HSE06": 9.4}, {"member": "n = 4 (Al40Ca4Zr4N48)", "r²SCAN+rVV10": 9.5, "r²SCAN": 8.9, "PBEsol": 10.7, "LDA": 11.5, "HSE06": 9.7}, {"member": "n = 6 (Al36Ca6Zr6N48)", "r²SCAN+rVV10": 13.3, "r²SCAN": 12.3, "PBEsol": 15.1, "LDA": 16.5, "HSE06": 13.4}, {"member": "n = 8 (Al32Ca8Zr8N48)", "r²SCAN+rVV10": 11.0, "r²SCAN": 9.4, "PBEsol": 12.9, "LDA": 14.6, "HSE06": 8.8}, {"member": "n = 12 (Al24Ca12Zr12N48)", "r²SCAN+rVV10": 29.0, "r²SCAN": 25.9, "PBEsol": 31.7, "LDA": 34.7, "HSE06": 28.2}], "agreement": {"margin": 0.15, "all methods": {"on_each_member's_sign": {"agree": 6, "disagree": 0}, "on_each_pair's_order": {"agree": 13, "disagree": 2}}, "r²SCAN against r²SCAN+rVV10": {"on_each_member's_sign": {"agree": 6, "disagree": 0}, "on_each_pair's_order": {"agree": 15, "disagree": 0}, "mean_difference": -1.2, "mean_absolute_difference_as_percent_of_the_mean_size": 9.1, "mean_absolute_difference_in_changes_between_members_as_percent_of_their_mean_size": 13.7}, "PBEsol against r²SCAN+rVV10": {"on_each_member's_sign": {"agree": 6, "disagree": 0}, "on_each_pair's_order": {"agree": 15, "disagree": 0}, "mean_difference": 1.57, "mean_absolute_difference_as_percent_of_the_mean_size": 11.9, "mean_absolute_difference_in_changes_between_members_as_percent_of_their_mean_size": 10.2}, "LDA against r²SCAN+rVV10": {"on_each_member's_sign": {"agree": 6, "disagree": 0}, "on_each_pair's_order": {"agree": 15, "disagree": 0}, "mean_difference": 2.87, "mean_absolute_difference_as_percent_of_the_mean_size": 21.9, "mean_absolute_difference_in_changes_between_members_as_percent_of_their_mean_size": 24.1}, "HSE06 against r²SCAN+rVV10": {"on_each_member's_sign": {"agree": 6, "disagree": 0}, "on_each_pair's_order": {"agree": 13, "disagree": 2}, "mean_difference": -0.35, "mean_absolute_difference_as_percent_of_the_mean_size": 5.0, "mean_absolute_difference_in_changes_between_members_as_percent_of_their_mean_size": 12.7}}}, {"quantity": "the wurtzite phase's C33, in GPa", "methods_and_checks": ["DFT, for one domain at 0 K, from structures that the learned potential PET-MAD proposed. Each functional has its own relaxations. Against measurements, the stiffness of stress-free cells in r²SCAN+rVV10 had errors of −16 to +14% (19 values) in AlN and its alloys."], "members": [{"member": "n = 0 (Al48N48)", "r²SCAN+rVV10": 384.0, "r²SCAN": 384.0, "PBEsol": 354.0, "LDA": 371.0, "HSE06": 381.0}, {"member": "n = 2 (Al44Ca2Zr2N48)", "r²SCAN+rVV10": 327.0, "r²SCAN": 327.0, "PBEsol": 300.0, "LDA": 313.0, "HSE06": 324.0}, {"member": "n = 4 (Al40Ca4Zr4N48)", "r²SCAN+rVV10": 288.0, "r²SCAN": 288.0, "PBEsol": 263.0, "LDA": 274.0, "HSE06": 285.0}, {"member": "n = 6 (Al36Ca6Zr6N48)", "r²SCAN+rVV10": 240.0, "r²SCAN": 241.0, "PBEsol": 218.0, "LDA": 224.0, "HSE06": 237.0}, {"member": "n = 8 (Al32Ca8Zr8N48)", "r²SCAN+rVV10": 220.0, "r²SCAN": 220.0, "PBEsol": 201.0, "LDA": 207.0, "HSE06": 216.0}, {"member": "n = 12 (Al24Ca12Zr12N48)", "r²SCAN+rVV10": 140.0, "r²SCAN": 145.0, "PBEsol": 126.0, "LDA": 127.0, "HSE06": 141.0}], "agreement": {"margin": 1.5, "all methods": {"on_each_member's_sign": {"agree": 6, "disagree": 0}, "on_each_pair's_order": {"agree": 15, "disagree": 0}}, "r²SCAN against r²SCAN+rVV10": {"on_each_member's_sign": {"agree": 6, "disagree": 0}, "on_each_pair's_order": {"agree": 15, "disagree": 0}, "mean_difference": 1.0, "mean_absolute_difference_as_percent_of_the_mean_size": 0.4, "mean_absolute_difference_in_changes_between_members_as_percent_of_their_mean_size": 1.8}, "PBEsol against r²SCAN+rVV10": {"on_each_member's_sign": {"agree": 6, "disagree": 0}, "on_each_pair's_order": {"agree": 15, "disagree": 0}, "mean_difference": -22.8, "mean_absolute_difference_as_percent_of_the_mean_size": 8.6, "mean_absolute_difference_in_changes_between_members_as_percent_of_their_mean_size": 6.7}, "LDA against r²SCAN+rVV10": {"on_each_member's_sign": {"agree": 6, "disagree": 0}, "on_each_pair's_order": {"agree": 15, "disagree": 0}, "mean_difference": -13.8, "mean_absolute_difference_as_percent_of_the_mean_size": 5.2, "mean_absolute_difference_in_changes_between_members_as_percent_of_their_mean_size": 1.2}, "HSE06 against r²SCAN+rVV10": {"on_each_member's_sign": {"agree": 6, "disagree": 0}, "on_each_pair's_order": {"agree": 15, "disagree": 0}, "mean_difference": -2.5, "mean_absolute_difference_as_percent_of_the_mean_size": 1.1, "mean_absolute_difference_in_changes_between_members_as_percent_of_their_mean_size": 1.6}}}]}